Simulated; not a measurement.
{"material": "amorphous SiO₂/largely crystalline HfO₂ with an oxide layer of 50% Ge and 50% Zr", "family": "dipole layers between amorphous silica and largely crystalline hafnia", "design": {"dopant": "Ge", "codopant": "Zr", "share": 50}, "added_cations_1e14_per_cm2": {"Ge": 3.63, "Zr": 3.63}, "method": "Learned potentials made this structure. NEP89 quenched the two films, and PET-MAD relaxed them, and then, with every mass set to 25 u, melted the middle of the stack at 5000 K, held it at 3200 K for 4.5 ps, cooled it to 1400 K in 9 ps and then to 100 K, and relaxed it. r²SCAN at 500 eV (PAW, Γ point, dipole correction) then relaxed it for up to 12 steps, towards 0.12 eV/Å. Atoms tagged 0 stayed where the potentials put them, and those tagged 2 moved as one body. The undoped stacks' and crystalline oxides' values were calculated beforehand in the DFT code, with the same PAW files. A threshold shift is the vacuum step of a blank, which is the same stack with a layer of HfO₂, less this stack's.", "check_against_measurements": "This method missed its check: for six elements, differences between mean shifts were 0.32 V off, where 0.25 was allowed and predicting no change gives 0.44. That supports a large change's direction, and not its size. The other quantities are unchecked. No measured shift was compared for Ge. No measured shift was compared for Zr.", "limits": "There is no silicon channel, gate metal or fixed charge, and the layer was put at the interface by hand. The potentials have no explicit long-range electrostatics. PET-MAD's energies favour large dipoles more than r²SCAN's do, so it probably exaggerates differences between layers. The slab's free faces can set its gap. The melt's height is fixed by an assumed volume for each oxide, which the added thickness mostly repeats.", "note": "This is one small glass. Its step scatters from glass to glass by 0.6 to 1.2 V, depending on the layer, so only the mean of many is a prediction. A state's shares are as the DFT code divides it among the atoms, and another division would give other shares.", "zero_of_the_shifts": "The blank only adds HfO₂ to HfO₂, which should shift nothing, yet its vacuum step lies 0.26 ± 0.05 V from that of the stack with no layer, for an unknown cause. So the zero of these shifts is unsure by about that much, and those from the blank were mostly more negative than the measured ones. This layer's mean shift is negative from the blank and positive from the stack with no layer, so the calculation doesn't show which way it moves a threshold.", "threshold_shift_of_all_cells_V": {"mean": -0.046, "standard_error": 0.062, "cells": 127, "mean_from_the_stack_with_no_layer": 0.218}, "r2SCAN": {"vacuum_step_hafnia_less_silica_eV": -1.393, "slab_gap_eV": 3.756, "highest_filled_state_shares": {"O": 0.95, "Si": 0.0, "Hf": 0.05, "Ge": 0.0, "Zr": 0.0}, "lowest_empty_state_shares": {"O": 0.42, "Si": 0.01, "Hf": 0.12, "Ge": 0.18, "Zr": 0.26}, "threshold_shift_V": -0.252, "largest_force_left_eV_per_angstrom": 0.085, "dopants": {"Ge": {"effective_coordination_number": 3.96, "oxygen_bond_angstrom": 1.764, "share_of_its_oxygens_on_Si": 0.06, "share_of_its_oxygens_on_Hf": 0.69}, "Zr": {"effective_coordination_number": 4.69, "oxygen_bond_angstrom": 2.036, "share_of_its_oxygens_on_Si": 0.44, "share_of_its_oxygens_on_Hf": 0.31}}, "Si_O_Si_bridges": 43, "oxygens_on_one_Si": 10, "O_O_bonds": 0}, "structure_from_the_learned_potentials": {"cell_angstrom": [10.5, 10.5, 29.0], "elements": "O O O O O O Si Si Si O O O Si O Si Si Si Si O O O O O Si O O O Si O O Si O O O Si O O O Si O O Si O O O O O Si Si O Si O O O O O Si O O Si O Si O Si Si Si O O Si O O O O Hf Hf O Hf Hf O O Hf O O O Hf O O O O O O O Hf O Hf O O O O O Hf Hf O O O Hf Hf Hf O Hf O Hf O O O Hf O Hf O O O O O Hf O O O O O Hf O O Hf O Hf O O O Hf O O Hf Hf O O O O Ge O Zr Ge O O O Ge O O O O O O Zr Zr O O O Ge Zr", "tags": "110011000000110100011000011101011011011011000001000010111000010101010111122221121222212121222121212221222112111121121212212111122212111111112212111111111111111111111111", "positions_angstrom": [[1.241, 6.467, 11.198], [3.555, 5.442, 10.723], [2.245, 6.961, 5.906], [9.739, 0.756, 5.119], [0.827, 1.258, 11.148], [7.536, 10.225, 9.645], [4.377, 3.445, 6.687], [8.325, 4.834, 6.468], [2.793, 5.748, 6.834], [3.972, 4.904, 6.055], [1.731, 2.239, 8.758], [9.006, 8.667, 5.447], [5.746, 9.942, 11.979], [6.413, 8.458, 11.979], [6.05, 4.673, 8.696], [8.171, 0.403, 10.985], [5.438, 9.182, 6.524], [8.047, 7.608, 6.244], [8.058, 1.578, 6.89], [3.076, 2.41, 11.143], [3.578, 7.76, 10.577], [2.16, 9.079, 7.657], [0.265, 2.458, 6.696], [9.608, 6.411, 8.479], [4.755, 3.789, 8.248], [6.669, 4.071, 10.086], [5.665, 7.238, 14.143], [0.462, 10.155, 11.188], [3.973, 8.956, 5.848], [7.574, 3.558, 12.599], [6.451, 1.424, 6.768], [8.756, 1.881, 10.777], [2.365, 4.132, 12.821], [10.213, 9.863, 7.326], [0.183, 5.277, 11.047], [0.703, 3.787, 10.534], [1.187, 9.284, 5.249], [5.612, 6.189, 9.162], [3.606, 3.114, 12.531], [9.506, 5.06, 7.58], [9.564, 5.878, 10.015], [2.807, 6.665, 11.583], [5.422, 9.258, 8.167], [1.712, 4.614, 7.306], [3.032, 2.526, 6.574], [6.487, 8.022, 6.117], [5.645, 2.652, 6.056], [4.09, 6.526, 9.572], [9.346, 2.083, 6.03], [3.34, 6.514, 8.147], [2.411, 8.58, 6.121], [6.914, 4.845, 7.314], [7.02, 0.458, 12.14], [8.411, 7.38, 7.853], [0.694, 9.542, 9.739], [9.398, 10.0, 11.558], [1.651, 2.443, 10.365], [0.404, 7.352, 8.25], [8.251, 6.157, 5.531], [1.647, 2.975, 7.328], [6.047, 0.08, 5.964], [6.749, 7.212, 12.961], [5.942, 1.275, 8.301], [6.455, 4.314, 11.712], [10.173, 9.781, 5.705], [5.979, 10.396, 9.173], [8.738, 3.546, 5.546], [5.1, 10.324, 10.522], [0.667, 8.96, 8.27], [5.043, 3.737, 12.222], [1.304, 9.331, 12.274], [4.664, 10.145, 13.126], [9.471, 1.818, 19.323], [2.047, 4.532, 22.348], [9.044, 4.526, 22.354], [0.295, 0.391, 22.057], [0.3, 7.116, 23.45], [7.328, 8.594, 19.756], [5.523, 9.623, 20.101], [7.298, 5.641, 22.07], [3.863, 3.29, 15.916], [7.298, 0.392, 22.064], [5.549, 5.972, 23.881], [0.279, 3.112, 21.866], [3.796, 1.863, 23.449], [3.306, 6.461, 18.936], [2.045, 0.723, 23.867], [2.074, 4.275, 20.267], [5.544, 3.16, 23.834], [5.792, 7.158, 19.545], [2.055, 8.416, 23.813], [3.814, 8.365, 21.861], [0.291, 1.864, 23.449], [10.075, 2.132, 14.041], [3.805, 7.118, 23.449], [7.311, 4.696, 17.937], [9.051, 8.413, 23.827], [10.096, 4.823, 12.488], [2.051, 5.976, 23.873], [2.038, 3.162, 23.816], [5.55, 9.777, 22.345], [0.178, 8.49, 19.726], [9.047, 0.718, 23.874], [3.8, 0.392, 22.055], [5.555, 8.414, 23.824], [9.261, 5.644, 18.267], [5.503, 0.237, 18.063], [5.55, 4.527, 22.357], [3.719, 9.408, 18.068], [3.651, 3.052, 19.746], [0.485, 1.22, 16.804], [5.371, 5.504, 18.495], [5.542, 0.717, 23.872], [9.293, 4.629, 20.066], [5.82, 3.371, 15.998], [7.294, 1.864, 23.456], [1.745, 1.928, 19.318], [9.046, 9.777, 22.347], [10.052, 8.97, 15.159], [9.053, 5.97, 23.878], [3.804, 3.113, 21.868], [0.354, 9.848, 18.291], [3.802, 5.64, 22.064], [2.21, 0.45, 18.116], [1.645, 3.376, 15.397], [5.214, 4.318, 20.14], [9.12, 6.369, 16.367], [9.038, 3.161, 23.832], [7.292, 3.11, 21.871], [2.048, 9.782, 22.341], [9.053, 9.595, 20.282], [0.296, 5.638, 22.064], [3.905, 8.281, 19.7], [2.082, 9.239, 20.16], [9.219, 0.678, 17.857], [0.639, 6.848, 18.674], [0.42, 6.814, 14.207], [3.999, 1.184, 19.113], [3.905, 0.234, 14.828], [7.461, 9.942, 18.186], [0.294, 8.363, 21.864], [7.302, 7.118, 23.456], [0.269, 3.259, 19.774], [7.304, 8.362, 21.866], [3.723, 5.0, 14.871], [3.731, 4.095, 17.871], [8.748, 7.307, 19.194], [1.917, 5.775, 18.005], [1.738, 0.396, 14.52], [1.327, 8.782, 14.143], [7.059, 3.054, 17.182], [2.112, 6.21, 16.315], [3.175, 1.419, 16.552], [8.216, 7.308, 13.662], [9.374, 7.345, 14.961], [3.112, 8.819, 15.176], [8.472, 2.187, 16.701], [0.59, 4.487, 18.035], [6.594, 5.892, 12.044], [5.164, 6.643, 16.89], [2.809, 6.91, 13.207], [9.372, 2.913, 12.368], [1.692, 5.174, 14.343], [5.4, 0.077, 16.102], [6.273, 2.046, 18.356], [3.818, 2.239, 13.96], [0.839, 1.78, 15.186], [4.158, 6.984, 15.302]]}, "structure_after_r2SCAN": {"cell_angstrom": [10.5, 10.5, 29.0], "elements": "O O O O O O Si Si Si O O O Si O Si Si Si Si O O O O O Si O O O Si O O Si O O O Si O O O Si O O Si O O O O O Si Si O Si O O O O O Si O O Si O Si O Si Si Si O O Si O O O O Hf Hf O Hf Hf O O Hf O O O Hf O O O O O O O Hf O Hf O O O O O Hf Hf O O O Hf Hf Hf O Hf O Hf O O O Hf O Hf O O O O O Hf O O O O O Hf O O Hf O Hf O O O Hf O O Hf Hf O O O O Ge O Zr Ge O O O Ge O O O O O O Zr Zr O O O Ge Zr", "tags": "110011000000110100011000011101011011011011000001000010111000010101010111122221121222212121222121212221222112111121121212212111122212111111112212111111111111111111111111", "positions_angstrom": [[1.236, 6.546, 11.057], [3.576, 5.537, 10.716], [2.245, 6.961, 5.906], [9.739, 0.756, 5.119], [0.759, 1.337, 11.118], [7.489, 10.196, 9.656], [4.377, 3.445, 6.687], [8.325, 4.834, 6.468], [2.793, 5.748, 6.834], [3.972, 4.904, 6.055], [1.731, 2.239, 8.758], [9.006, 8.667, 5.447], [5.649, 10.052, 11.926], [6.236, 8.542, 11.829], [6.05, 4.673, 8.696], [8.114, 0.429, 10.967], [5.438, 9.182, 6.524], [8.047, 7.608, 6.244], [8.058, 1.578, 6.89], [3.036, 2.493, 11.107], [3.578, 7.849, 10.486], [2.16, 9.079, 7.657], [0.265, 2.458, 6.696], [9.608, 6.411, 8.479], [4.755, 3.789, 8.248], [6.678, 4.067, 10.064], [5.554, 7.278, 13.973], [0.419, 10.229, 11.15], [3.973, 8.956, 5.848], [7.596, 3.703, 12.546], [6.451, 1.424, 6.768], [8.669, 1.91, 10.701], [2.328, 4.312, 12.674], [10.213, 9.863, 7.326], [0.191, 5.342, 11.014], [0.638, 3.824, 10.494], [1.187, 9.284, 5.249], [5.631, 6.202, 9.133], [3.552, 3.267, 12.455], [9.506, 5.06, 7.58], [9.522, 5.893, 10.018], [2.783, 6.785, 11.496], [5.422, 9.258, 8.167], [1.712, 4.614, 7.306], [3.032, 2.526, 6.574], [6.487, 8.022, 6.117], [5.645, 2.652, 6.056], [4.122, 6.58, 9.544], [9.346, 2.083, 6.03], [3.34, 6.514, 8.147], [2.411, 8.58, 6.121], [6.914, 4.845, 7.314], [6.968, 0.499, 12.121], [8.411, 7.38, 7.853], [0.663, 9.585, 9.72], [9.364, 10.06, 11.542], [1.616, 2.493, 10.342], [0.404, 7.352, 8.25], [8.251, 6.157, 5.531], [1.647, 2.975, 7.328], [6.047, 0.08, 5.964], [6.63, 7.31, 12.794], [5.942, 1.275, 8.301], [6.435, 4.389, 11.662], [10.173, 9.781, 5.705], [5.946, 10.41, 9.165], [8.738, 3.546, 5.546], [5.02, 10.463, 10.477], [0.667, 8.96, 8.27], [5.033, 3.806, 12.187], [1.303, 9.447, 12.221], [4.576, 10.273, 13.072], [9.201, 2.138, 19.17], [1.767, 4.914, 22.124], [8.764, 4.908, 22.13], [0.015, 0.772, 21.832], [0.021, 7.497, 23.225], [7.064, 8.921, 19.538], [5.26, 9.955, 19.892], [7.018, 6.023, 21.845], [3.677, 3.49, 15.793], [7.018, 0.774, 21.839], [5.27, 6.354, 23.656], [-0.0, 3.494, 21.641], [3.517, 2.244, 23.225], [3.056, 6.793, 18.702], [1.765, 1.104, 23.642], [1.799, 4.653, 20.035], [5.264, 3.542, 23.609], [5.522, 7.495, 19.333], [1.776, 8.797, 23.588], [3.534, 8.746, 21.637], [0.012, 2.246, 23.224], [9.908, 2.145, 13.894], [3.525, 7.499, 23.224], [7.081, 5.007, 17.754], [8.771, 8.794, 23.602], [10.178, 4.902, 12.494], [1.771, 6.357, 23.648], [1.759, 3.544, 23.591], [5.271, 10.159, 22.12], [-0.104, 8.795, 19.516], [8.767, 1.099, 23.65], [3.52, 0.774, 21.83], [5.275, 8.796, 23.6], [9.014, 5.966, 18.065], [5.229, 0.602, 17.926], [5.27, 4.908, 22.133], [3.482, 9.731, 17.875], [3.379, 3.389, 19.557], [0.258, 1.534, 16.707], [5.136, 5.814, 18.306], [5.262, 1.099, 23.648], [9.034, 4.977, 19.861], [5.624, 3.696, 15.792], [7.014, 2.245, 23.232], [1.487, 2.259, 19.185], [8.766, 10.158, 22.123], [9.898, 9.165, 15.023], [8.774, 6.352, 23.654], [3.525, 3.495, 21.644], [0.077, 10.126, 18.088], [3.522, 6.021, 21.84], [1.944, 0.729, 18.03], [1.433, 3.55, 15.192], [4.949, 4.674, 19.957], [8.88, 6.605, 16.152], [8.758, 3.542, 23.608], [7.013, 3.492, 21.647], [1.769, 10.163, 22.117], [8.785, 9.938, 20.056], [0.017, 6.02, 21.839], [3.649, 8.602, 19.49], [1.812, 9.62, 19.917], [8.96, 0.971, 17.727], [0.396, 7.158, 18.461], [0.257, 7.013, 14.024], [3.72, 1.494, 19.017], [3.762, 0.414, 14.727], [7.178, 10.294, 18.014], [0.015, 8.745, 21.639], [7.023, 7.499, 23.231], [0.002, 3.59, 19.563], [7.024, 8.743, 21.642], [3.502, 5.17, 14.755], [3.496, 4.4, 17.687], [8.505, 7.66, 18.952], [1.665, 6.072, 17.798], [1.586, 0.547, 14.476], [1.204, 8.941, 14.092], [6.827, 3.371, 17.002], [1.88, 6.463, 16.097], [2.984, 1.641, 16.457], [8.105, 7.497, 13.433], [9.211, 7.561, 14.762], [3.01, 8.987, 15.054], [8.214, 2.458, 16.55], [0.319, 4.79, 17.812], [6.536, 5.979, 11.894], [5.004, 6.941, 16.7], [2.702, 7.062, 13.101], [9.349, 2.985, 12.231], [1.487, 5.335, 14.153], [5.257, 0.409, 15.962], [5.938, 2.44, 18.176], [3.676, 2.394, 13.874], [0.668, 1.941, 15.071], [4.003, 7.14, 15.094]]}, "run_times": ["melt and quench of 2 cells with the learned potential PET-MAD, 64 runs (168 atoms): 2,109 to 6,136 s each on 4 vCPUs (AMD EPYC, Intel Xeon).", "r²SCAN relaxation, 128 runs (168 atoms): 109 to 1,569 s each on 16 vCPUs (AMD EPYC, Intel Xeon).", "HSE06 single point, 4 runs (168 atoms): 424 to 1,477 s each on 16 vCPUs (AMD EPYC, Intel Xeon)."]}